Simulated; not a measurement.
{"formula": "Na2USn2S6", "space_group": "C2/m", "property": "refractive index and optical absorption", "method": {"name": "r²SCAN+rVV10 by independent particles, moved to HSE06's gap, without excitons, local fields, phonons or spin–orbit coupling", "program": "dft", "known_error": "In our tests on 54 crystals with direct gaps over 1.2 eV, it missed the refractive index measured below the gap by 3% on average, while Abbe numbers were about a quarter too high, and absorption near the edge was often only half the measured."}, "notes": ["The onsets share the error of HSE06's gap. In our three tests on gaps that end in an empty f level, HSE06 without spin–orbit coupling lay 0 to 1.1 eV above the measured optical gap.", "Coordinates of k are in the reciprocal axes of the conventional cell.", "The remaining notes are on the crystal's structure and ground state.", "The ground state's two gaps alone don't show whether spin–orbit coupling has inverted the bands.", "With spin–orbit coupling a gap in r²SCAN+rVV10 is usually too narrow, unless the bands are inverted, so it needn't be nearer the real one than the gap without."], "caution": "Some of these results are doubtful; see the notes after them.", "structure": {"cell": {"a": 7.143, "b": 11.965, "c": 6.797, "beta": 110.82}, "sites": [["Na", "4g", 0, 0.1764, 0], ["U", "2c", 0, 0, 0.5], ["Sn", "4h", 0, 0.3309, 0.5], ["S", "4i", 0.2176, 0, 0.2766], ["S", "8j", 0.2289, 0.1574, 0.7249]], "relaxed_in": "r²SCAN+rVV10", "starting_structure": "a calculated one from the Alexandria database"}, "values": {"refractive_index_at_long_wavelengths": 2.87, "electronic_permittivity": 8.22, "refractive_index_at_589_nm": 3.54, "refractive_index_at_589_nm_by_polarisation": {"nearly perpendicular to the ab plane": 2.57, "along b": 3.9, "at 3° from a": 4.04}, "birefringence_at_long_wavelengths": 0.711, "birefringence_at_589_nm": 1.467, "abbe_number": null, "onset_of_direct_absorption_at_1_per_μm_eV": 1.77, "onset_above_band_gap_eV": 0.4, "onset_of_direct_absorption_at_10_per_μm_eV": 1.94, "direct_absorption_at_589_nm_per_μm": 20, "efficiency_of_an_ideal_solar_cell_0.5_μm_thick_by_direct_absorption_percent": 23.4}, "ground_state": {"method": "r²SCAN+rVV10", "program": "dft", "energy_above_hull_meV_per_atom": 90, "magnetic_order": "none"}, "notes_on_the_results": {"notes": ["Every transition is moved up by 0.81 eV, which makes the least direct gap 1.37 eV, as in HSE06. That is also its band gap.", "The transition across r²SCAN+rVV10's least direct gap, at the zone-boundary point k = (0.5, 0.5, 0), is forbidden or nearly so: its Kane energy 2|p|²/m is under 0.01 eV. The first transition at that point whose mean Kane energy is 1 eV or more lies 2.85 eV higher.", "Direct absorption that is under 1 per μm, but can still matter in a thick piece, begins at the least direct gap of 1.37 eV.", "Some polarisation reaches 1 per μm at 1.66 eV, and at 1.85 eV all of them do, a spread of 0.19 eV. The first polarisation lies along a and the last perpendicular to the ab plane, 87° apart.", "Up to 8 eV, the mean ε₂, smoothed by 0.1 eV, has 5 peaks, of which the lowest in energy and the most prominent are 8.7 at 2.3 eV, 8.8 at 4.3 eV, 11 at 5.6 eV and 7.6 at 7.2 eV.", "Light of 589 nm lies above the direct gap, so the index there is the real part of a complex one, which we haven't tested and which can change fast with the wavelength. The mean index doesn't rise from 656 nm to 486, where it is 3.90 and 2.32, so it has no Abbe number.", "Sunlight (AM1.5G) offers 34.0 mA/cm² above the band gap of 1.37 eV, of which a film 500 nm thick on a mirror, with no reflection at its front, absorbs 23.9. With only the radiative loss of a perfect absorber with that gap, a film's efficiency would be 23.4%. That is as uncertain as the absorption near the edge.", "The shift exceeds the gap that it corrects, so the strength of the absorption near the edge is uncertain. With an empty 5f shell, the real absorption can begin far under HSE06's gap. UO₃'s begins about 1 eV under it (Wei et al., Chem. Sci. 16, 6744, 2025), and uranyl salts absorb from 2.5 eV (Skrodzki et al., Sci. Rep. 8, 11629, 2018), though our HSE06 gives UO₂F₂ a gap of 5.0 eV. If p, d or f levels of uranium form a band edge, spin–orbit coupling mixes them, which can brighten a weak or forbidden transition, though not one that parity forbids, and can shrink the spread between polarisations. r²SCAN+rVV10 misplaces the f levels of uranium, so the transitions from or to them are unreliable.", "Spin–orbit coupling, which is left out, narrows the least direct gap by 0.27 eV, and may move the onsets by as much.", "The remaining notes are on the crystal's structure and ground state.", "At its size, the gap in r²SCAN+rVV10 is typically 20 to 40% too narrow, by our tests, and can be under half the real one."]}, "run_times": {"this_property": ["HSE06 single point with band energies (11 atoms, 4×4×4 k-mesh, bands at 1 k-point): 2.8 min on 16 vCPUs (Intel Xeon).", "r²SCAN+rVV10 single point with independent-particle optics (11 atoms, 120 k-points, 60-point k-mesh for the optics, 110 bands, k·p interpolation between the k-points): 94 s on 4 vCPUs (Intel Xeon).", "r²SCAN+rVV10 single point with independent-particle optics (11 atoms, 120 k-points, 1 k-point for the optics, 29 empty bands): 61 s on 4 vCPUs (Intel Xeon).", "Together these used 55 vCPU-minutes."]}}